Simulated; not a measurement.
{"material": "amorphous Si₀.₉Al₀.₁O₁.₉₅ on Si", "family": "amorphous insulators on silicon, germanium and other cubic channels", "design": {"channel": "Si", "host": "Si", "guest": "Al", "share": 0.1, "nitrogen": 0}, "what": "one cell of amorphous Si₀.₉Al₀.₁O₁.₉₅", "formula": "Al4O78Si36", "method": "Quenched from the melt with the learned potential PET-MAD, which also gave the vibrations, and relaxed with its cell in r²SCAN (our DFT code). The gap with vibrations is from one snapshot, so its difference from the gap at rest is noisy. A gap is at Γ. It passes over one filled level for every 20 anions, and up to as many empty ones that are spread over fewer than ten atoms. The optical permittivity is from r²SCAN in VASP.", "check_against_measurements": {"summary": "This method failed its check, against internal photoemission from one group on 12 channels and photoemission from seven groups on silicon. Between channels, a change in the insulator's conduction edge over the channel's valence edge was 0.68 eV off (root mean square), where 0.5 was allowed and predicting no change gives 0.70. A change of insulator was 0.69 eV off for electrons, against 0.64, and 0.87 for holes, against 0.92. Without silica, both were about twice as far off as predicting no change. Against internal photoemission, the conduction edges of insulators other than silica lay 0.5 eV too low on silicon, on average, and 0.5 eV too high on germanium. Barriers for holes were 0.7 eV too high on average, and Al₂O₃'s and HfO₂'s on silicon 0.9 to 2.3 eV too high. Nine of the alloy channels weren't compared, SiGe among them. The channel's gap, which the barrier for electrons subtracts, is unchecked, as are the density, the permittivity and the bonds.", "properties": {}}, "caveats": ["By our own rule, a cell is partly crystallised if its cations' strongest Bragg peak is over half a perfect crystal's. Glassy ones have 0.15 to 0.4 of it, and some lie between.", "The hybrid's gaps of these glasses can miss those of real films by about 2 eV either way. Silica's is 9.9 eV against a measured 8.9 (Afanas'ev and Stesmans, 2000)."], "quench_ps": 13.8, "partly_crystallised": false, "density_g_cm3": 2.298, "optical_permittivity_zz": 2.185, "gap_ev": {"r2scan": 6.006, "hse06": 7.135, "dielectric_dependent_pbe0": 10.07, "dielectric_dependent_pbe0_with_vibrations": 9.767}, "cations": {"Al": {"anions_around": 4.0, "median_bond_angstrom": 1.748}, "Si": {"anions_around": 4.0, "median_bond_angstrom": 1.62}}, "largest_force_left_ev_angstrom": 0.052, "structure_from_learned_potential": {"lattice_angstrom": [[11.957, 0.0, 0.0], [0.0, 11.957, 0.0], [0.0, 0.0, 11.957]], "sites_fractional": [["O", 0.1273, 0.0274, 0.2136], ["O", 0.1054, 0.4128, 0.6279], ["O", 0.6567, 0.8107, 0.387], ["O", 0.3169, 0.4472, 0.9001], ["Si", 0.3641, 0.0036, 0.702], ["Si", 0.7379, 0.2265, 0.3594], ["Si", 0.7366, 0.7896, 0.4953], ["Si", 0.9444, 0.6488, 0.4032], ["O", 0.2039, 0.5924, 0.0269], ["O", 0.0954, 0.9335, 0.6007], ["O", 0.2612, 0.0595, 0.3874], ["Si", 0.6064, 0.0659, 0.7596], ["O", 0.4449, 0.1792, 0.424], ["O", 0.9747, 0.6819, 0.8837], ["Si", 0.9781, 0.4477, 0.6578], ["Si", 0.0373, 0.0518, 0.5674], ["Si", 0.5255, 0.7108, 0.5992], ["O", 0.9721, 0.5785, 0.6923], ["O", 0.2053, 0.6863, 0.3343], ["Si", 0.0106, 0.2919, 0.0384], ["O", 0.7423, 0.0362, 0.076], ["Si", 0.8484, 0.378, 0.8634], ["O", 0.4983, 0.9938, 0.7224], ["Si", 0.4098, 0.3931, 0.9922], ["O", 0.3504, 0.1231, 0.1962], ["O", 0.4179, 0.5167, 0.0531], ["Si", 0.1049, 0.51, 0.071], ["O", 0.5214, 0.3611, 0.9283], ["O", 0.6122, 0.7531, 0.1184], ["O", 0.2139, 0.2856, 0.2468], ["O", 0.4502, 0.4007, 0.4754], ["O", 0.1251, 0.8819, 0.3687], ["O", 0.0502, 0.0736, 0.4323], ["Si", 0.1003, 0.3575, 0.2534], ["O", 0.4759, 0.5876, 0.5804], ["O", 0.0362, 0.952, 0.0271], ["O", 0.1082, 0.7596, 0.7344], ["O", 0.4302, 0.3261, 0.2671], ["O", 0.7243, 0.3321, 0.8395], ["Si", 0.3373, 0.2554, 0.1963], ["Si", 0.0554, 0.6434, 0.7792], ["Si", 0.4873, 0.3039, 0.3886], ["O", 0.1516, 0.5525, 0.8073], ["Si", 0.7628, 0.9839, 0.9541], ["O", 0.4723, 0.7965, 0.5074], ["O", 0.3812, 0.7432, 0.0822], ["O", 0.7611, 0.8512, 0.9738], ["O", 0.0475, 0.3704, 0.3774], ["Si", 0.4884, 0.7768, 0.1624], ["O", 0.7589, 0.195, 0.2287], ["Si", 0.3247, 0.5746, 0.9699], ["Si", 0.6208, 0.2728, 0.903], ["Si", 0.6879, 0.7435, 0.0047], ["O", 0.1072, 0.1495, 0.6359], ["O", 0.8946, 0.3149, 0.9739], ["O", 0.101, 0.3901, 0.0024], ["O", 0.6618, 0.2275, 0.023], ["O", 0.6612, 0.718, 0.5842], ["Si", 0.1918, 0.6466, 0.4642], ["Al", 0.4598, 0.037, 0.2337], ["O", 0.2193, 0.7485, 0.5488], ["Si", 0.3833, 0.4913, 0.552], ["O", 0.9054, 0.4241, 0.5481], ["Si", 0.5219, 0.8337, 0.3874], ["O", 0.9882, 0.7227, 0.2978], ["O", 0.8368, 0.3137, 0.3812], ["O", 0.6914, 0.0843, 0.6556], ["O", 0.8497, 0.7207, 0.468], ["O", 0.2783, 0.5455, 0.4819], ["Si", 0.0078, 0.0518, 0.9398], ["O", 0.2012, 0.2859, 0.7646], ["O", 0.4863, 0.9561, 0.3509], ["O", 0.0454, 0.1674, 0.0029], ["Si", 0.475, 0.7476, 0.8536], ["Si", 0.3677, 0.8729, 0.0298], ["O", 0.9817, 0.5642, 0.062], ["O", 0.5696, 0.184, 0.8152], ["Al", 0.1777, 0.1405, 0.7773], ["O", 0.3513, 0.3001, 0.0671], ["O", 0.3086, 0.0843, 0.7923], ["O", 0.4933, 0.7547, 0.7225], ["O", 0.3318, 0.4401, 0.6642], ["O", 0.0819, 0.0494, 0.8308], ["Si", 0.8969, 0.606, 0.965], ["Si", 0.1133, 0.7737, 0.2886], ["Si", 0.1375, 0.9368, 0.1123], ["Al", 0.2318, 0.4341, 0.7707], ["Si", 0.682, 0.1446, 0.1296], ["Si", 0.1782, 0.8341, 0.6457], ["O", 0.7497, 0.1196, 0.4445], ["O", 0.9299, 0.3649, 0.7559], ["O", 0.5942, 0.7146, 0.9099], ["O", 0.4567, 0.9157, 0.1315], ["Si", 0.7772, 0.0473, 0.5569], ["O", 0.8433, 0.5087, 0.8896], ["O", 0.1362, 0.8107, 0.1614], ["Si", 0.9212, 0.4093, 0.4153], ["O", 0.8779, 0.0363, 0.9069], ["O", 0.3513, 0.0578, 0.5797], ["O", 0.7859, 0.6544, 0.0251], ["O", 0.6215, 0.2935, 0.3796], ["O", 0.0569, 0.6207, 0.4774], ["Al", 0.1716, 0.285, 0.6133], ["O", 0.0046, 0.3004, 0.1736], ["O", 0.7666, 0.9129, 0.5413], ["O", 0.4271, 0.8654, 0.9092], ["O", 0.127, 0.4812, 0.2014], ["Si", 0.1409, 0.0147, 0.3494], ["O", 0.2915, 0.8869, 0.6991], ["O", 0.8937, 0.5308, 0.3602], ["Si", 0.327, 0.1382, 0.4765], ["O", 0.2544, 0.941, 0.0394], ["O", 0.5694, 0.1126, 0.1884], ["O", 0.2593, 0.2499, 0.507], ["O", 0.9065, 0.0663, 0.5962], ["O", 0.4727, 0.7481, 0.2904], ["O", 0.3746, 0.6585, 0.878], ["O", 0.6678, 0.0013, 0.8608]]}, "structure_after_r2scan": {"lattice_angstrom": [[11.781, -0.03, 0.129], [-0.03, 12.019, -0.165], [0.129, -0.165, 12.082]], "sites_fractional": [["O", 0.125, 0.0234, 0.2201], ["O", 0.1022, 0.4072, 0.6177], ["O", 0.6589, 0.8108, 0.387], ["O", 0.3197, 0.4454, 0.9001], ["Si", 0.3659, 0.0062, 0.6975], ["Si", 0.7393, 0.2218, 0.3545], ["Si", 0.7376, 0.7949, 0.4943], ["Si", 0.9432, 0.6475, 0.4025], ["O", 0.2041, 0.5936, 0.0274], ["O", 0.0866, 0.9313, 0.6045], ["O", 0.2638, 0.0459, 0.3904], ["Si", 0.6089, 0.0609, 0.7594], ["O", 0.4426, 0.1759, 0.4099], ["O", 0.979, 0.6771, 0.8862], ["Si", 0.976, 0.4443, 0.6552], ["Si", 0.035, 0.0508, 0.5716], ["Si", 0.5241, 0.7154, 0.5971], ["O", 0.9732, 0.5744, 0.6935], ["O", 0.2085, 0.6881, 0.3318], ["Si", 0.0115, 0.2942, 0.042], ["O", 0.7145, 0.0295, 0.0661], ["Si", 0.8523, 0.3724, 0.8638], ["O", 0.4993, 0.9885, 0.7235], ["Si", 0.4076, 0.3905, 0.9938], ["O", 0.3433, 0.1227, 0.1972], ["O", 0.4163, 0.5143, 0.0551], ["Si", 0.1051, 0.5118, 0.0745], ["O", 0.5221, 0.3565, 0.9315], ["O", 0.6147, 0.7619, 0.115], ["O", 0.2063, 0.2871, 0.2437], ["O", 0.4493, 0.399, 0.4694], ["O", 0.1152, 0.8777, 0.3692], ["O", 0.051, 0.0715, 0.4387], ["Si", 0.0957, 0.3645, 0.2532], ["O", 0.4785, 0.5915, 0.5703], ["O", 0.0374, 0.9533, 0.0307], ["O", 0.1082, 0.7571, 0.7325], ["O", 0.4259, 0.3261, 0.2631], ["O", 0.7265, 0.3253, 0.8428], ["Si", 0.3315, 0.2543, 0.1936], ["Si", 0.0582, 0.6405, 0.7782], ["Si", 0.4852, 0.3022, 0.3801], ["O", 0.1567, 0.5523, 0.8032], ["Si", 0.7621, 0.981, 0.949], ["O", 0.4721, 0.8014, 0.5087], ["O", 0.3834, 0.7463, 0.0851], ["O", 0.7694, 0.8497, 0.9677], ["O", 0.0453, 0.3777, 0.378], ["Si", 0.4901, 0.7834, 0.1648], ["O", 0.7642, 0.1813, 0.2262], ["Si", 0.3274, 0.573, 0.972], ["Si", 0.6234, 0.2679, 0.9104], ["Si", 0.6913, 0.746, 0.0014], ["O", 0.1079, 0.1466, 0.6403], ["O", 0.9008, 0.307, 0.9678], ["O", 0.1034, 0.3912, 0.0057], ["O", 0.665, 0.2322, 0.0307], ["O", 0.6616, 0.7262, 0.5842], ["Si", 0.193, 0.6489, 0.4598], ["Al", 0.4553, 0.0438, 0.2437], ["O", 0.2179, 0.7525, 0.5442], ["Si", 0.3845, 0.4942, 0.5457], ["O", 0.897, 0.423, 0.55], ["Si", 0.5229, 0.8368, 0.3887], ["O", 0.9881, 0.7119, 0.2935], ["O", 0.8365, 0.3118, 0.3775], ["O", 0.6844, 0.0924, 0.6509], ["O", 0.853, 0.727, 0.4683], ["O", 0.2791, 0.5483, 0.4789], ["Si", 0.0119, 0.056, 0.9506], ["O", 0.2022, 0.2905, 0.7604], ["O", 0.4906, 0.9584, 0.3523], ["O", 0.0516, 0.1681, 0.0194], ["Si", 0.4778, 0.7469, 0.8541], ["Si", 0.3713, 0.8742, 0.0345], ["O", 0.9811, 0.566, 0.066], ["O", 0.5719, 0.1716, 0.8305], ["Al", 0.1785, 0.1457, 0.778], ["O", 0.3465, 0.2977, 0.0658], ["O", 0.3117, 0.092, 0.7859], ["O", 0.4887, 0.752, 0.7228], ["O", 0.3355, 0.445, 0.659], ["O", 0.0843, 0.0579, 0.8393], ["Si", 0.8997, 0.6035, 0.9678], ["Si", 0.1121, 0.7696, 0.2865], ["Si", 0.1365, 0.9349, 0.1161], ["Al", 0.2399, 0.4355, 0.7697], ["Si", 0.6765, 0.1436, 0.1299], ["Si", 0.1742, 0.8349, 0.6442], ["O", 0.75, 0.1208, 0.4424], ["O", 0.9308, 0.3616, 0.7526], ["O", 0.5989, 0.7155, 0.9063], ["O", 0.4566, 0.9203, 0.1371], ["Si", 0.7744, 0.0532, 0.5544], ["O", 0.8482, 0.5016, 0.8964], ["O", 0.1346, 0.8094, 0.1617], ["Si", 0.9156, 0.4106, 0.4179], ["O", 0.8794, 0.0447, 0.9217], ["O", 0.3647, 0.059, 0.5761], ["O", 0.7857, 0.655, 0.0242], ["O", 0.6213, 0.2901, 0.3706], ["O", 0.0565, 0.6207, 0.4737], ["Al", 0.1703, 0.2819, 0.6124], ["O", 0.9952, 0.3135, 0.1746], ["O", 0.7662, 0.9196, 0.5379], ["O", 0.4307, 0.8644, 0.9134], ["O", 0.1281, 0.4859, 0.2029], ["Si", 0.1388, 0.0085, 0.3529], ["O", 0.2874, 0.8933, 0.6945], ["O", 0.8847, 0.5301, 0.3668], ["Si", 0.3294, 0.1319, 0.4743], ["O", 0.2556, 0.9401, 0.0433], ["O", 0.562, 0.1244, 0.1951], ["O", 0.2586, 0.2417, 0.5062], ["O", 0.9027, 0.0738, 0.5988], ["O", 0.4736, 0.7523, 0.2904], ["O", 0.3793, 0.6554, 0.8824], ["O", 0.6821, 0.9896, 0.8433]]}, "run_times": ["r²SCAN and HSE06 on the channel's crystal in our DFT code (8 atoms): 26 s on 16 vCPUs (Intel Xeon).", "melt, quench and vibrations of the glass with PET-MAD, 6 runs (118 atoms): 2,426 to 2,746 s each on 4 vCPUs (AMD EPYC).", "r²SCAN relaxation of the glass in our DFT code, 6 runs (118 atoms): 82 to 181 s each on 16 vCPUs (AMD EPYC, Intel Xeon).", "levels of the glass in our DFT code, once with HSE06 and twice with dielectric-dependent PBE0, 6 runs (118 atoms): 219 to 574 s each on 16 vCPUs (AMD EPYC, Intel Xeon).", "melt and quench of the insulator on the channel with PET-MAD, 10 runs (231 atoms): 1,100 to 1,548 s each on 16 vCPUs (AMD EPYC).", "r²SCAN relaxation of the stack in our DFT code, 10 runs (231 atoms): 100 to 411 s each on 16 vCPUs (AMD EPYC, Intel Xeon)."]}